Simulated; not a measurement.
{"formula": "SrIr2Zn5", "space_group": "Immm", "property": "plasma frequency and Fermi velocity", "method": {"name": "r²SCAN", "program": "The DFT code and BoltzTraP2 26.3.1", "known_error": "In our tests on 28 metals, its plasma frequencies missed the measured ones by 13% in the median and were mostly too high, most of all in the magnets Fe and FeSn, at 1.7 and 2.6 times the measured."}, "notes": ["BoltzTraP2 interpolated the bands from 1976 irreducible k-points. The sums over the Fermi surface are at 300 K, without spin–orbit coupling. The plasma frequency is Drude's, unscreened. All electrons are taken to have one mean free path λ, which isn't calculated. Correlations that make electrons heavier are left out."], "structure": {"cell": {"a": 4.136, "b": 7.392, "c": 10.013}, "sites": [["Sr", "2a", 0, 0, 0], ["Ir", "4j", 0.5, 0, 0.2584], ["Zn", "2d", 0.5, 0, 0.5], ["Zn", "8l", 0, 0.1813, 0.3249]], "relaxed_in": "r²SCAN", "starting_structure": "a calculated one from the Alexandria database"}, "values": {"plasma_frequency_eV": 4.47, "rms_fermi_velocity_1e5_m_per_s": 6.52, "resistivity_times_mean_free_path_1e-16_ohm_m2": 17.4, "lowest_plasma_frequency_eV": 4.01, "highest_plasma_frequency_eV": 4.7, "resistivity_times_mean_free_path_along_best_axis_1e-16_ohm_m2": 15.3, "resistivity_times_mean_free_path_along_worst_axis_1e-16_ohm_m2": 20.4}, "ground_state": {"method": "r²SCAN", "program": "dft", "energy_above_hull_meV_per_atom": 76, "magnetic_order": "none"}, "notes_on_the_results": {"notes": ["The plasma frequency is 4.70 eV along a, 4.65 along b and 4.01 along c, with a root mean square of 4.47. On their own k-mesh, these sums have 0.34 states per eV and atom at the Fermi level.", "The resistivity times λ is 15.3 × 10⁻¹⁶ Ω m² along a, 17.3 along b and 20.4 along c, with a harmonic mean of 17.4."]}, "run_times": {"this_property": ["r²SCAN single point with band energies (8 atoms, 288 k-points, bands at 98 k-points): 21 s on 4 vCPUs (AMD EPYC).", "r²SCAN single point with band energies, 6 runs (8 atoms, 288 k-points): from 10 s (bands at 320 k-points) to 27 s (bands at 1,976 k-points) on 16 vCPUs (AMD EPYC), summing to 90 s.", "BoltzTraP2, band interpolation and Boltzmann transport, 4 runs (8 atoms, 5 bands): from 9 s (98 irreducible k-points) to 31 s (1,976 irreducible k-points) on 4 vCPUs (AMD EPYC), summing to 62 s.", "Together these used 30 vCPU-minutes."]}}